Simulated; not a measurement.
{"material": "amorphous SiO₂/largely crystalline HfO₂ with an oxide layer of Ra", "family": "dipole layers between amorphous silica and largely crystalline hafnia", "design": {"dopant": "Ra", "codopant": null, "share": 50}, "added_cations_1e14_per_cm2": {"Ra": 7.26}, "method": "Learned potentials made this structure. NEP89 quenched the two films, and PET-MAD relaxed them, and then, with every mass set to 25 u, melted the middle of the stack at 5000 K, held it at 3200 K for 4.5 ps, cooled it to 1400 K in 9 ps and then to 100 K, and relaxed it. r²SCAN at 500 eV (PAW, Γ point, dipole correction) then relaxed it for up to 12 steps, towards 0.12 eV/Å. Atoms tagged 0 stayed where the potentials put them, and those tagged 2 moved as one body. The undoped stacks' and crystalline oxides' values were calculated beforehand in the DFT code, with the same PAW files. A threshold shift is the vacuum step of a blank, which is the same stack with a layer of HfO₂, less this stack's.", "check_against_measurements": "This method missed its check: for six elements, differences between mean shifts were 0.32 V off, where 0.25 was allowed and predicting no change gives 0.44. That supports a large change's direction, and not its size. The other quantities are unchecked. No measured shift was compared for Ra.", "limits": "There is no silicon channel, gate metal or fixed charge, and the layer was put at the interface by hand. The potentials have no explicit long-range electrostatics. PET-MAD's energies favour large dipoles more than r²SCAN's do, so it probably exaggerates differences between layers. The slab's free faces can set its gap. The melt's height is fixed by an assumed volume for each oxide, which the added thickness mostly repeats.", "note": "This is one small glass. Its step scatters from glass to glass by 0.6 to 1.2 V, depending on the layer, so only the mean of many is a prediction. A state's shares are as the DFT code divides it among the atoms, and another division would give other shares.", "zero_of_the_shifts": "The blank only adds HfO₂ to HfO₂, which should shift nothing, yet its vacuum step lies 0.26 ± 0.05 V from that of the stack with no layer, for an unknown cause. So the zero of these shifts is unsure by about that much, and those from the blank were mostly more negative than the measured ones.", "threshold_shift_of_all_cells_V": {"mean": -1.057, "standard_error": 0.083, "cells": 127, "mean_from_the_stack_with_no_layer": -0.793}, "r2SCAN": {"vacuum_step_hafnia_less_silica_eV": 0.548, "slab_gap_eV": 3.52, "highest_filled_state_shares": {"O": 0.96, "Si": 0.0, "Hf": 0.04, "Ra": 0.0}, "lowest_empty_state_shares": {"O": 0.67, "Si": 0.15, "Hf": 0.03, "Ra": 0.15}, "threshold_shift_V": -2.171, "largest_force_left_eV_per_angstrom": 0.092, "dopants": {"Ra": {"effective_coordination_number": 5.8, "oxygen_bond_angstrom": 2.773, "share_of_its_oxygens_on_Si": 0.28, "share_of_its_oxygens_on_Hf": 0.72}}, "Si_O_Si_bridges": 46, "oxygens_on_one_Si": 4, "O_O_bonds": 0}, "structure_from_the_learned_potentials": {"cell_angstrom": [10.5, 10.5, 30.0], "elements": "O Si O Si O O O Si Si Si Si O O O O O O O Si O O O O O O O O Si Si O O O Si Si Si Si O O O O O Si O Si Si O O Si O O O Si Si Si O O Si O O O O O O O O O O Si Si O O Si O O O O Hf O Hf O Hf O O O O O O O Hf O O O O Hf O Hf Hf Hf Hf Hf O O O O O O O O Hf Hf O O O O O O O O Hf Hf O O Hf O Hf O O Hf O Hf O Hf O O Hf O Hf O Hf Hf O Hf O O O Ra O O Ra Ra Ra O Ra Ra Ra O O Ra O O", "tags": "1110001101110111100011001101110100101100111100011110000000010000010000011221121111111212211212212211222212111121112221121222222221121121221211221111111111111111", "positions_angstrom": [[7.827, 6.256, 12.556], [3.817, 1.104, 12.063], [6.654, 2.547, 9.931], [8.991, 2.382, 6.398], [5.299, 9.043, 7.297], [9.316, 6.219, 5.312], [3.743, 9.916, 11.933], [9.317, 1.64, 11.103], [4.609, 7.704, 7.88], [0.39, 4.454, 10.462], [6.595, 2.55, 11.548], [1.948, 9.898, 10.031], [9.418, 9.768, 7.66], [10.213, 2.923, 10.759], [7.161, 5.54, 9.997], [2.973, 7.476, 11.221], [4.036, 5.316, 9.791], [3.86, 3.095, 8.186], [1.38, 1.75, 6.757], [6.755, 5.609, 5.305], [9.475, 7.133, 14.528], [4.758, 7.792, 9.48], [10.026, 8.776, 5.311], [5.055, 3.831, 6.046], [6.392, 4.074, 12.08], [8.72, 0.919, 9.81], [8.08, 2.36, 7.752], [4.266, 6.714, 10.562], [8.348, 7.566, 13.467], [9.014, 8.651, 12.405], [10.437, 7.407, 7.51], [8.058, 2.034, 12.091], [5.292, 5.45, 5.978], [2.692, 6.386, 6.329], [2.6, 0.778, 9.416], [8.342, 5.941, 8.938], [5.351, 6.428, 11.732], [9.736, 5.369, 9.679], [0.071, 2.704, 6.671], [8.96, 0.892, 5.694], [1.745, 4.173, 9.572], [2.511, 9.053, 11.298], [0.76, 4.982, 11.923], [10.184, 9.301, 11.528], [9.948, 10.167, 6.162], [8.339, 5.241, 7.497], [8.464, 3.611, 5.479], [7.499, 1.541, 8.964], [10.178, 0.436, 11.789], [1.147, 8.895, 12.201], [3.233, 1.442, 13.476], [4.161, 2.634, 6.664], [5.199, 0.071, 7.812], [8.218, 5.172, 5.878], [0.951, 0.298, 6.159], [2.693, 2.35, 5.992], [10.4, 7.28, 5.879], [2.547, 5.174, 7.422], [3.906, 0.121, 8.791], [10.127, 8.76, 10.008], [8.208, 7.57, 8.779], [5.4, 6.366, 7.345], [3.919, 6.022, 5.295], [6.625, 0.3, 8.52], [1.715, 1.569, 8.321], [3.015, 1.664, 10.737], [4.995, 1.237, 6.686], [9.597, 8.398, 8.51], [3.162, 4.442, 8.75], [3.12, 7.67, 7.223], [1.366, 6.71, 5.478], [6.759, 5.585, 11.554], [1.673, 9.612, 17.165], [1.703, 9.804, 24.701], [1.704, 6.306, 24.705], [2.943, 5.909, 20.439], [4.494, 4.57, 20.551], [1.702, 2.803, 24.701], [0.819, 9.87, 19.258], [6.93, 10.334, 17.078], [4.101, 1.31, 20.592], [10.053, 8.35, 18.734], [4.751, 9.758, 20.804], [2.376, 6.288, 17.214], [5.648, 4.742, 18.934], [4.108, 4.556, 22.691], [7.331, 8.549, 19.583], [9.358, 4.561, 22.69], [2.854, 8.054, 24.277], [10.375, 0.913, 18.287], [2.372, 8.488, 19.44], [9.362, 8.054, 22.692], [3.266, 4.675, 15.03], [2.851, 1.054, 24.274], [6.629, 1.056, 22.888], [3.086, 8.155, 17.343], [0.268, 9.804, 23.172], [5.519, 6.305, 23.176], [3.806, 7.836, 20.61], [9.318, 7.756, 20.515], [9.355, 1.06, 22.689], [1.383, 4.556, 22.887], [9.395, 9.808, 24.64], [9.393, 2.808, 24.641], [0.189, 6.27, 20.969], [9.396, 6.306, 24.647], [7.028, 6.548, 17.143], [4.25, 10.13, 17.281], [10.211, 2.577, 17.117], [1.338, 4.48, 20.371], [6.633, 4.557, 22.885], [4.803, 7.886, 18.702], [3.013, 3.201, 20.424], [5.419, 6.447, 20.997], [4.105, 1.055, 22.691], [6.956, 6.305, 24.704], [4.146, 9.806, 24.649], [9.338, 1.708, 15.617], [5.935, 9.764, 18.667], [8.1, 1.056, 24.273], [0.263, 3.018, 21.084], [4.146, 6.303, 24.645], [8.105, 8.055, 24.275], [1.388, 8.055, 22.885], [2.851, 4.553, 24.275], [6.952, 2.808, 24.702], [6.636, 8.054, 22.887], [5.515, 2.807, 23.175], [6.954, 9.804, 24.702], [2.8, 1.03, 17.484], [1.602, 2.018, 16.264], [5.516, 9.804, 23.176], [3.909, 7.979, 15.503], [0.011, 9.543, 21.017], [0.266, 2.806, 23.172], [8.297, 6.097, 19.838], [8.103, 4.556, 24.275], [1.38, 1.055, 22.885], [2.378, 4.279, 16.713], [0.268, 6.306, 23.175], [5.461, 2.825, 21.116], [6.562, 6.59, 19.026], [4.11, 8.061, 22.694], [4.142, 2.805, 24.644], [0.992, 4.062, 18.465], [1.519, 6.485, 13.838], [5.562, 1.15, 19.206], [3.723, 2.823, 17.448], [8.297, 3.211, 20.549], [5.254, 10.01, 14.719], [0.872, 2.553, 13.745], [0.512, 4.286, 15.839], [9.632, 6.054, 17.252], [6.378, 2.661, 17.165], [5.56, 6.054, 15.051], [7.059, 8.239, 14.156], [5.417, 1.537, 12.024], [9.299, 9.717, 16.235], [2.499, 0.738, 19.439], [8.66, 3.548, 17.91]]}, "structure_after_r2SCAN": {"cell_angstrom": [10.5, 10.5, 30.0], "elements": "O Si O Si O O O Si Si Si Si O O O O O O O Si O O O O O O O O Si Si O O O Si Si Si Si O O O O O Si O Si Si O O Si O O O Si Si Si O O Si O O O O O O O O O O Si Si O O Si O O O O Hf O Hf O Hf O O O O O O O Hf O O O O Hf O Hf Hf Hf Hf Hf O O O O O O O O Hf Hf O O O O O O O O Hf Hf O O Hf O Hf O O Hf O Hf O Hf O O Hf O Hf O Hf Hf O Hf O O O Ra O O Ra Ra Ra O Ra Ra Ra O O Ra O O", "tags": "1110001101110111100011001101110100101100111100011110000000010000010000011221121111111212211212212211222212111121112221121222222221121121221211221111111111111111", "positions_angstrom": [[7.804, 6.254, 12.54], [3.796, 1.134, 12.076], [6.639, 2.546, 9.908], [8.991, 2.382, 6.398], [5.299, 9.043, 7.297], [9.316, 6.219, 5.312], [3.692, 9.95, 11.951], [9.33, 1.645, 11.082], [4.609, 7.704, 7.88], [0.386, 4.46, 10.452], [6.586, 2.549, 11.533], [1.947, 9.902, 10.022], [9.418, 9.768, 7.66], [10.21, 2.926, 10.7], [7.152, 5.53, 9.971], [2.974, 7.503, 11.211], [4.025, 5.352, 9.755], [3.86, 3.095, 8.186], [1.38, 1.75, 6.757], [6.755, 5.609, 5.305], [9.346, 7.316, 14.497], [4.768, 7.804, 9.467], [10.026, 8.776, 5.311], [5.055, 3.831, 6.046], [6.375, 4.072, 12.048], [8.727, 0.923, 9.786], [8.08, 2.36, 7.752], [4.253, 6.739, 10.559], [8.237, 7.643, 13.399], [8.928, 8.656, 12.27], [10.437, 7.407, 7.51], [8.06, 2.047, 12.042], [5.292, 5.45, 5.978], [2.692, 6.386, 6.329], [2.601, 0.78, 9.433], [8.342, 5.941, 8.938], [5.345, 6.428, 11.7], [9.743, 5.374, 9.633], [0.071, 2.704, 6.671], [8.96, 0.892, 5.694], [1.741, 4.174, 9.544], [2.482, 9.066, 11.315], [0.747, 5.006, 11.887], [10.161, 9.302, 11.509], [9.948, 10.167, 6.162], [8.339, 5.241, 7.497], [8.464, 3.611, 5.479], [7.497, 1.542, 8.971], [10.187, 0.44, 11.756], [1.108, 8.882, 12.187], [3.22, 1.52, 13.473], [4.161, 2.634, 6.664], [5.199, 0.071, 7.812], [8.218, 5.172, 5.878], [0.951, 0.298, 6.159], [2.693, 2.35, 5.992], [10.4, 7.28, 5.879], [2.547, 5.174, 7.422], [3.906, 0.121, 8.791], [10.163, 8.764, 9.971], [8.208, 7.57, 8.779], [5.4, 6.366, 7.345], [3.919, 6.022, 5.295], [6.625, 0.3, 8.52], [1.715, 1.569, 8.321], [3.018, 1.686, 10.725], [4.995, 1.237, 6.686], [9.597, 8.398, 8.51], [3.162, 4.442, 8.75], [3.12, 7.67, 7.223], [1.366, 6.71, 5.478], [6.753, 5.583, 11.54], [1.373, 9.741, 17.034], [1.304, 9.956, 24.59], [1.305, 6.458, 24.594], [2.589, 6.056, 20.298], [4.13, 4.711, 20.434], [1.302, 2.956, 24.591], [0.466, 9.998, 19.146], [6.649, 10.455, 17.06], [3.762, 1.462, 20.478], [9.703, 8.494, 18.626], [4.394, 9.904, 20.73], [2.029, 6.428, 17.042], [5.35, 4.859, 18.86], [3.709, 4.708, 22.581], [6.989, 8.674, 19.571], [8.958, 4.714, 22.58], [2.455, 8.207, 24.166], [10.041, 1.017, 18.162], [2.035, 8.624, 19.318], [8.962, 8.206, 22.581], [3.065, 4.673, 15.022], [2.451, 1.206, 24.163], [6.23, 1.209, 22.777], [2.78, 8.278, 17.232], [-0.131, 9.956, 23.061], [5.12, 6.458, 23.065], [3.463, 7.971, 20.49], [8.929, 7.917, 20.398], [8.955, 1.213, 22.578], [0.984, 4.708, 22.776], [8.995, 9.96, 24.529], [8.993, 2.961, 24.53], [-0.166, 6.44, 20.883], [8.997, 6.458, 24.536], [6.709, 6.714, 17.042], [3.969, 10.217, 17.199], [9.888, 2.683, 17.001], [0.961, 4.626, 20.291], [6.234, 4.709, 22.775], [4.482, 8.004, 18.602], [2.64, 3.345, 20.344], [5.052, 6.58, 20.903], [3.705, 1.208, 22.58], [6.556, 6.458, 24.594], [3.746, 9.959, 24.538], [9.06, 1.845, 15.475], [5.621, 9.904, 18.608], [7.7, 1.208, 24.162], [-0.126, 3.179, 20.982], [3.746, 6.456, 24.534], [7.705, 8.207, 24.165], [0.989, 8.207, 22.775], [2.451, 4.706, 24.165], [6.553, 2.96, 24.592], [6.236, 8.206, 22.776], [5.116, 2.959, 23.064], [6.555, 9.957, 24.591], [2.523, 1.12, 17.402], [1.352, 2.181, 16.228], [5.117, 9.957, 23.066], [3.573, 8.082, 15.386], [-0.352, 9.705, 20.908], [-0.134, 2.958, 23.062], [7.984, 6.226, 19.7], [7.703, 4.708, 24.164], [0.98, 1.207, 22.774], [2.095, 4.341, 16.687], [-0.132, 6.459, 23.065], [5.086, 2.979, 21.022], [6.244, 6.703, 18.912], [3.711, 8.214, 22.584], [3.743, 2.958, 24.533], [0.677, 4.233, 18.382], [1.391, 6.556, 14.001], [5.252, 1.289, 19.128], [3.43, 2.916, 17.487], [7.858, 3.342, 20.41], [5.122, 10.076, 14.764], [0.801, 2.722, 13.721], [0.266, 4.388, 15.737], [9.395, 6.155, 17.19], [6.061, 2.773, 17.028], [5.308, 6.174, 14.966], [6.911, 8.308, 13.982], [5.406, 1.546, 12.004], [8.997, 9.804, 16.141], [2.168, 0.861, 19.334], [8.346, 3.647, 17.765]]}, "run_times": ["melt and quench of 2 cells with the learned potential PET-MAD, 64 runs (160 atoms): 1,939 to 7,159 s each on 4 vCPUs (AMD EPYC, Intel Xeon).", "r²SCAN relaxation, 127 runs (160 atoms): 325 to 2,593 s each on 16 vCPUs (AMD EPYC, Intel Xeon).", "HSE06 single point, 4 runs (160 atoms): 514 to 801 s each on 16 vCPUs (AMD EPYC, Intel Xeon)."]}